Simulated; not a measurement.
{"formula": "Ag2Ga12Te19", "space_group": "P1", "property": "relaxed structure and formation energy", "method": {"name": "r²SCAN+rVV10", "program": "dft"}, "notes": ["The values with spin–orbit coupling rest on a further run, with no atom moved. All the others leave it out.", "The hull is built from a list of measured and predicted phases of these elements, in the same method. Most of those were relaxed by a learned potential and then loosely by DFT, which in a few left the potential's cell as it was.", "In our tests the cohesive energies of 22 transition metals missed by 0.4 eV per atom on average, and a compound carries its elements' errors in proportion.", "A label such as Ag1 counts that element's sites, in the structure's order.", "The formation energy is relative to fcc Ag, α-Ga and trigonal Te.", "Our list of phases has no other structure of this formula, so none was compared.", "r²SCAN+rVV10 puts Cu's and Ag's filled d levels too high, so such a compound's gap is typically 0.6 to 1.1 eV too narrow, and can close."], "values": {"formation_energy_eV_per_atom": -0.301, "energy_above_hull_meV_per_atom": 62, "cohesive_energy_eV_per_atom": 3.04, "band_gap_eV": 0.91, "gap_is_direct": false, "least_direct_gap_eV": 0.97, "density_g_per_cm3": 5.33, "volume_Å3_per_atom": 32.84, "magnetic_order": "none", "formation_energy_with_spin_orbit_eV_per_atom": -0.294, "band_gap_with_spin_orbit_eV": 0.86, "least_direct_gap_with_spin_orbit_eV": 0.95, "dimensions_of_bonding": 3, "is_polar": true, "nearest_neighbours_Å": {"Ga–Te": 2.48, "Ag–Te": 2.84}, "neighbours": {"Ag1": "4 Te at 2.89 to 2.98 Å [AgTe₄, with angles of 89 to 172°]", "Ag2": "4 Te at 2.84 to 3.03 Å and 1 Ga at 3.38 Å [AgTe₄, with angles of 88 to 141°]", "Ga1, Ga2, Ga3, Ga4, Ga5, Ga6, Ga8, Ga10 and Ga11": "4 Te at 2.55 to 2.77 Å [GaTe₄, with angles of 91 to 127°]", "Ga7": "4 Te (2 at 2.61, 1 at 2.66 and 1 at 2.69 Å) and 1 Ag at 3.38 Å [GaTe₄ tetrahedron, angles 97 to 120°]", "Ga9": "4 Te at 2.58 to 2.69 Å [GaTe₄ tetrahedron, angles 95 to 122°]", "Ga12": "3 Te (1 at 2.48, 1 at 2.57 and 1 at 2.58 Å) [GaTe₃ trigonal plane]", "Te1, Te3, Te5, Te8, Te10, Te12 and Te17": "3 Ga at 2.57 to 2.73 Å", "Te2, Te6, Te7, Te13, Te15 and Te19": "2 Ga at 2.56 to 2.63 Å and 1 Ag at 2.84 to 3.02 Å", "Te4": "2 Ga at 2.61 and 2.62 Å (111° apart) and 2 Ag at 2.98 and 3.03 Å", "Te9 and Te14": "3 Ga at 2.64 to 2.77 Å", "Te11, Te16 and Te18": "2 Ga at 2.48 to 2.61 Å (91 to 92° apart)"}, "shortest_distances_of_other_pairs_Å": {"Ga–Ga": 3.32}, "lowest_mixture_of_other_formulas": [{"formula": "AgGa5Te8", "space_group": "C2", "share_of_atoms": 0.849, "formation_energy_eV_per_atom": -0.359, "structure_is_by_analogy": true}, {"formula": "Ga2Te3", "space_group": "Cc", "share_of_atoms": 0.151, "formation_energy_eV_per_atom": -0.382, "structure_is_from": "the Materials Project"}], "energy_above_that_mixture_meV_per_atom": 62}, "structure": {"cell": {"a": 10.175, "b": 10.136, "c": 10.51, "alpha": 90.47, "beta": 90.48, "gamma": 90.57}, "sites": [["Ag", "1a", 0, 0, 0], ["Ag", "1a", 0.3955, 0.7309, 0.2697], ["Ga", "1a", 0.0212, 0.5284, 0.7409], ["Ga", "1a", 0.1264, 0.543, 0.1063], ["Ga", "1a", 0.2589, 0.8246, 0.8311], ["Ga", "1a", 0.3461, 0.4406, 0.8221], ["Ga", "1a", 0.4414, 0.3719, 0.1574], ["Ga", "1a", 0.4993, 0.007, 0.6025], ["Ga", "1a", 0.5052, 0.0454, 0.2504], ["Ga", "1a", 0.5395, 0.1324, 0.8933], ["Ga", "1a", 0.8158, 0.2633, 0.1617], ["Ga", "1a", 0.8347, 0.9393, 0.3351], ["Ga", "1a", 0.9252, 0.8657, 0.666], ["Ga", "1a", 0.9377, 0.5382, 0.4027], ["Te", "1a", 0.0149, 0.7783, 0.4361], ["Te", "1a", 0.1165, 0.0196, 0.749], ["Te", "1a", 0.1177, 0.3667, 0.9204], ["Te", "1a", 0.1898, 0.7891, 0.0682], ["Te", "1a", 0.256, 0.6255, 0.6667], ["Te", "1a", 0.2707, 0.4829, 0.3066], ["Te", "1a", 0.3378, 0.9615, 0.4193], ["Te", "1a", 0.3539, 0.1394, 0.0651], ["Te", "1a", 0.4824, 0.2664, 0.6856], ["Te", "1a", 0.5144, 0.8777, 0.8171], ["Te", "1a", 0.525, 0.5236, 0.9798], ["Te", "1a", 0.6173, 0.276, 0.321], ["Te", "1a", 0.6527, 0.8481, 0.1824], ["Te", "1a", 0.7571, 0.037, 0.5602], ["Te", "1a", 0.7862, 0.1791, 0.9305], ["Te", "1a", 0.8458, 0.69, 0.8209], ["Te", "1a", 0.868, 0.5244, 0.166], ["Te", "1a", 0.9398, 0.3631, 0.5654], ["Te", "1a", 1.0023, 0.1173, 0.2516]], "relaxed_in": "r²SCAN+rVV10", "before_relaxation": {"source": "a calculated one from the Alexandria database", "space_group": "P1", "cell": {"a": 10.325, "b": 10.339, "c": 10.835, "alpha": 91.28, "beta": 90.98, "gamma": 90.15}, "sites": [["Ag", "1a", 0, 0, 0], ["Ag", "1a", 0.3837, 0.7426, 0.2645], ["Ga", "1a", 0.0155, 0.523, 0.7276], ["Ga", "1a", 0.1196, 0.5447, 0.0904], ["Ga", "1a", 0.2524, 0.8218, 0.8231], ["Ga", "1a", 0.3401, 0.4383, 0.8169], ["Ga", "1a", 0.4359, 0.3724, 0.1503], ["Ga", "1a", 0.4931, 0.0116, 0.5977], ["Ga", "1a", 0.4976, 0.0499, 0.2479], ["Ga", "1a", 0.5342, 0.1283, 0.8938], ["Ga", "1a", 0.8103, 0.26, 0.1609], ["Ga", "1a", 0.8236, 0.9334, 0.3337], ["Ga", "1a", 0.915, 0.8587, 0.6589], ["Ga", "1a", 0.9592, 0.5324, 0.3907], ["Te", "1a", 0.0109, 0.7785, 0.4332], ["Te", "1a", 0.1023, 0.0124, 0.7499], ["Te", "1a", 0.1116, 0.3658, 0.9083], ["Te", "1a", 0.1848, 0.7888, 0.0559], ["Te", "1a", 0.2506, 0.6209, 0.6629], ["Te", "1a", 0.2647, 0.4964, 0.2909], ["Te", "1a", 0.331, 0.9708, 0.4139], ["Te", "1a", 0.3477, 0.1406, 0.0614], ["Te", "1a", 0.4858, 0.2644, 0.6907], ["Te", "1a", 0.5064, 0.879, 0.8064], ["Te", "1a", 0.5186, 0.5195, 0.9754], ["Te", "1a", 0.611, 0.2798, 0.3148], ["Te", "1a", 0.6393, 0.8479, 0.1815], ["Te", "1a", 0.7519, 0.036, 0.5558], ["Te", "1a", 0.7812, 0.1704, 0.9349], ["Te", "1a", 0.8343, 0.6801, 0.8024], ["Te", "1a", 0.867, 0.519, 0.1629], ["Te", "1a", 0.9491, 0.3574, 0.5485], ["Te", "1a", 0.991, 0.1073, 0.2498]]}}, "notes_on_the_results": {"notes": ["DFT reaches this structure both by itself and after a learned potential has taken the relaxation's first steps. No distortion of lower symmetry was looked for, except any that an order of spins or orbitals brings, so the crystal may be unstable against one.", "Through its 4 Te, each Ag shares edges with 2 Ga, and corners with 1 Ag (Ag–Te–Ag 139°) and 4 Ga. Through its 3 to 4 Te, each Ga shares edges with 0 to 1 Ag and 0 to 1 Ga, and corners with 0 to 2 Ag and 4 to 6 Ga (Ga–Te–Ga 88 to 146°).", "No moments survive from a start with parallel spins.", "The band gap is indirect, from a point near k = (−0.35, 0.25, 0.07) to a point near k = (0.32, 0.18, −0.28). At their nearest, the two edges' k-points lie 0.29 Å⁻¹ apart. The least direct gap lies at the zone-boundary point k = (0.5, 0, 0). Here k is in the reciprocal axes of the conventional cell."], "on_the_method": {"known_error": "On compounds with a large volume per atom in our tests, it missed measured formation enthalpies by 0.06 eV per atom and volumes by 1.7% on average. Its competing phases and elements may have used any of our builds. Put on one zero, their energies agreed within 0.13 meV per atom in nine of ten, but about one magnetic run in fifty ended in another state."}}, "run_times": {"relaxation_and_ground_state": ["The learned potential PET-MAD, first guess at the structure, which DFT may not use (33 atoms): 20 s on 4 vCPUs (AMD EPYC).", "r²SCAN+rVV10 single point, 6 runs (33 atoms): from 30 s (16 k-points) to 2.2 min (4×4×4 k-mesh) on 16 vCPUs (Intel Xeon), summing to 7.2 min.", "r²SCAN+rVV10 relaxation, 2 runs (33 atoms): 1.7 min (16 k-points, 8 steps) and 1.9 min (12 k-points, 7 steps) on 16 vCPUs (Intel Xeon).", "r²SCAN+rVV10 single point with band energies, 3 runs (33 atoms, 3×3×3 k-mesh): from 88 s (bands at 30 k-points) to 3.0 min (bands at 62 k-points) on 16 vCPUs (Intel Xeon), summing to 7.0 min.", "r²SCAN+rVV10+SOC single point with band energies (33 atoms, 16 k-points, bands at 13 k-points): 3.1 min on 16 vCPUs (Intel Xeon).", "Together these used 5.6 vCPU-hours."]}}